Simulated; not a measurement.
{"series": "on α-cristobalite SiO₂(101) with 4.9 single silanols per nm²: first SiMe₃(NMe₂) binds at O–H and loses NMe₂ as HNMe₂; and in this step HY displaces the grafted silyl group, which leaves with Y", "what_changes": "the molecule HY", "about": "These values are gathered from the members' own records, and the series may have further members that aren't given here. A pair of members is compared in the methods that have both. The methods disagree on it if two put it in opposite orders, each by more than any stated margin, and it's otherwise too close to tell if one is within that margin. Signs are counted likewise. A percentage is null where the mean size is within the margin. Agreement between methods doesn't show that they're right.", "quantities": [{"quantity": "the barrier from the lowest earlier minimum on the surface to the saddle, in eV", "methods_and_checks": ["Plane-wave PAW DFT on slabs in the DFT code, with no zero-point terms. A learned potential proposed the structures, r²SCAN+rVV10 converged them, and any other method is a single point on those. This sort of step hasn't been checked against measurements. Where 17 of our saddles' energies from the gas were set against experiments, mostly for small molecules on silicon and metals, r²SCAN+rVV10 was off by 0.38 eV on average (70% of their mean size), and too low in 16. On the same structures the error was 0.30 eV (55%) in rev-vdW-DF2, 0.28 eV (51%) in RPBE. RPBE has no dispersion term, so can put a state that dispersion binds, as it does a large adsorbed molecule, far too high. The methods' agreement is therefore also counted without it. A value “on a cluster” is a hybrid's on the slab, corrected to the named method on a cluster that is cut from it, and so isn't independent of that hybrid's."], "members": [{"member": "H₂O", "r²SCAN+rVV10": 1.68, "CCSD(T) on a cluster": 1.8, "HSE06-D3(BJ)": 1.82, "rev-vdW-DF2": 1.64, "RPBE": 1.84, "ωB97M-V": 1.72}, {"member": "NH₃", "note": "Its own record lists a doubt.", "r²SCAN+rVV10": 1.53, "CCSD(T) on a cluster": 1.58, "HSE06-D3(BJ)": 1.61, "rev-vdW-DF2": 1.5, "RPBE": 1.67, "ωB97M-V": 1.51}], "agreement": {"margin": 0.03, "all methods but CCSD(T) on a cluster and RPBE": {"on_each_member's_sign": {"agree": 2, "disagree": 0}, "on_each_pair's_order": {"agree": 1, "disagree": 0}}, "all methods": {"on_each_member's_sign": {"agree": 2, "disagree": 0}, "on_each_pair's_order": {"agree": 1, "disagree": 0}}, "HSE06-D3(BJ) against r²SCAN+rVV10": {"on_each_member's_sign": {"agree": 2, "disagree": 0}, "on_each_pair's_order": {"agree": 1, "disagree": 0}, "mean_difference": 0.11, "mean_absolute_difference_as_percent_of_the_mean_size": 6.9, "mean_absolute_difference_in_changes_between_members_as_percent_of_their_mean_size": 40.0}, "rev-vdW-DF2 against r²SCAN+rVV10": {"on_each_member's_sign": {"agree": 2, "disagree": 0}, "on_each_pair's_order": {"agree": 1, "disagree": 0}, "mean_difference": -0.035, "mean_absolute_difference_as_percent_of_the_mean_size": 2.2, "mean_absolute_difference_in_changes_between_members_as_percent_of_their_mean_size": 6.7}, "ωB97M-V against r²SCAN+rVV10": {"on_each_member's_sign": {"agree": 2, "disagree": 0}, "on_each_pair's_order": {"agree": 1, "disagree": 0}, "mean_difference": 0.01, "mean_absolute_difference_as_percent_of_the_mean_size": 1.9, "mean_absolute_difference_in_changes_between_members_as_percent_of_their_mean_size": 40.0}, "CCSD(T) on a cluster against r²SCAN+rVV10": {"on_each_member's_sign": {"agree": 2, "disagree": 0}, "on_each_pair's_order": {"agree": 1, "disagree": 0}, "mean_difference": 0.085, "mean_absolute_difference_as_percent_of_the_mean_size": 5.3, "mean_absolute_difference_in_changes_between_members_as_percent_of_their_mean_size": 46.7}, "RPBE against r²SCAN+rVV10": {"on_each_member's_sign": {"agree": 2, "disagree": 0}, "on_each_pair's_order": {"agree": 1, "disagree": 0}, "mean_difference": 0.15, "mean_absolute_difference_as_percent_of_the_mean_size": 9.3, "mean_absolute_difference_in_changes_between_members_as_percent_of_their_mean_size": 13.3}}}, {"quantity": "the largest rise on the whole way from the reactants to the products, any desorption included, in eV", "methods_and_checks": ["Plane-wave PAW DFT on slabs in the DFT code, with no zero-point terms. A learned potential proposed the structures, r²SCAN+rVV10 converged them, and any other method is a single point on those. This sort of step hasn't been checked against measurements. Where 17 of our saddles' energies from the gas were set against experiments, mostly for small molecules on silicon and metals, r²SCAN+rVV10 was off by 0.38 eV on average (70% of their mean size), and too low in 16. On the same structures the error was 0.30 eV (55%) in rev-vdW-DF2, 0.28 eV (51%) in RPBE. RPBE has no dispersion term, so can put a state that dispersion binds, as it does a large adsorbed molecule, far too high. The methods' agreement is therefore also counted without it. A value “on a cluster” is a hybrid's on the slab, corrected to the named method on a cluster that is cut from it, and so isn't independent of that hybrid's."], "members": [{"member": "H₂O", "r²SCAN+rVV10": 1.68, "CCSD(T) on a cluster": 1.8, "HSE06-D3(BJ)": 1.82, "rev-vdW-DF2": 1.64, "RPBE": 1.84, "ωB97M-V": 1.72}, {"member": "NH₃", "note": "Its own record lists a doubt.", "r²SCAN+rVV10": 1.89, "CCSD(T) on a cluster": 1.87, "HSE06-D3(BJ)": 1.92, "rev-vdW-DF2": 1.82, "RPBE": 1.67, "ωB97M-V": 1.85}], "agreement": {"margin": 0.03, "all methods but CCSD(T) on a cluster and RPBE": {"on_each_member's_sign": {"agree": 2, "disagree": 0}, "on_each_pair's_order": {"agree": 1, "disagree": 0}}, "all methods": {"on_each_member's_sign": {"agree": 2, "disagree": 0}, "on_each_pair's_order": {"agree": 0, "disagree": 1}}, "HSE06-D3(BJ) against r²SCAN+rVV10": {"on_each_member's_sign": {"agree": 2, "disagree": 0}, "on_each_pair's_order": {"agree": 1, "disagree": 0}, "mean_difference": 0.085, "mean_absolute_difference_as_percent_of_the_mean_size": 4.8, "mean_absolute_difference_in_changes_between_members_as_percent_of_their_mean_size": 52.4}, "rev-vdW-DF2 against r²SCAN+rVV10": {"on_each_member's_sign": {"agree": 2, "disagree": 0}, "on_each_pair's_order": {"agree": 1, "disagree": 0}, "mean_difference": -0.055, "mean_absolute_difference_as_percent_of_the_mean_size": 3.1, "mean_absolute_difference_in_changes_between_members_as_percent_of_their_mean_size": 14.3}, "ωB97M-V against r²SCAN+rVV10": {"on_each_member's_sign": {"agree": 2, "disagree": 0}, "on_each_pair's_order": {"agree": 1, "disagree": 0}, "mean_difference": 0.0, "mean_absolute_difference_as_percent_of_the_mean_size": 2.2, "mean_absolute_difference_in_changes_between_members_as_percent_of_their_mean_size": 38.1}, "CCSD(T) on a cluster against r²SCAN+rVV10": {"on_each_member's_sign": {"agree": 2, "disagree": 0}, "on_each_pair's_order": {"agree": 1, "disagree": 0}, "mean_difference": 0.05, "mean_absolute_difference_as_percent_of_the_mean_size": 3.9, "mean_absolute_difference_in_changes_between_members_as_percent_of_their_mean_size": 66.7}, "RPBE against r²SCAN+rVV10": {"on_each_member's_sign": {"agree": 2, "disagree": 0}, "on_each_pair's_order": {"agree": 0, "disagree": 1}, "mean_difference": -0.03, "mean_absolute_difference_as_percent_of_the_mean_size": 10.6, "mean_absolute_difference_in_changes_between_members_as_percent_of_their_mean_size": 181.0}}}, {"quantity": "the saddle's energy from the gas, in eV", "methods_and_checks": ["Plane-wave PAW DFT on slabs in the DFT code, with no zero-point terms. A learned potential proposed the structures, r²SCAN+rVV10 converged them, and any other method is a single point on those. This sort of step hasn't been checked against measurements. Where 17 of our saddles' energies from the gas were set against experiments, mostly for small molecules on silicon and metals, r²SCAN+rVV10 was off by 0.38 eV on average (70% of their mean size), and too low in 16. On the same structures the error was 0.30 eV (55%) in rev-vdW-DF2, 0.28 eV (51%) in RPBE. RPBE has no dispersion term, so can put a state that dispersion binds, as it does a large adsorbed molecule, far too high. The methods' agreement is therefore also counted without it. A value “on a cluster” is a hybrid's on the slab, corrected to the named method on a cluster that is cut from it, and so isn't independent of that hybrid's."], "members": [{"member": "H₂O", "r²SCAN+rVV10": 1.0, "CCSD(T) on a cluster": 1.18, "HSE06-D3(BJ)": 1.14, "rev-vdW-DF2": 1.01, "RPBE": 1.49, "ωB97M-V": 1.1}, {"member": "NH₃", "note": "Its own record lists a doubt.", "r²SCAN+rVV10": 0.81, "CCSD(T) on a cluster": 0.92, "HSE06-D3(BJ)": 0.91, "rev-vdW-DF2": 0.82, "RPBE": 1.33, "ωB97M-V": 0.85}], "agreement": {"margin": 0.03, "all methods but CCSD(T) on a cluster and RPBE": {"on_each_member's_sign": {"agree": 2, "disagree": 0}, "on_each_pair's_order": {"agree": 1, "disagree": 0}}, "all methods": {"on_each_member's_sign": {"agree": 2, "disagree": 0}, "on_each_pair's_order": {"agree": 1, "disagree": 0}}, "HSE06-D3(BJ) against r²SCAN+rVV10": {"on_each_member's_sign": {"agree": 2, "disagree": 0}, "on_each_pair's_order": {"agree": 1, "disagree": 0}, "mean_difference": 0.12, "mean_absolute_difference_as_percent_of_the_mean_size": 13.3, "mean_absolute_difference_in_changes_between_members_as_percent_of_their_mean_size": 21.1}, "rev-vdW-DF2 against r²SCAN+rVV10": {"on_each_member's_sign": {"agree": 2, "disagree": 0}, "on_each_pair's_order": {"agree": 1, "disagree": 0}, "mean_difference": 0.01, "mean_absolute_difference_as_percent_of_the_mean_size": 1.1, "mean_absolute_difference_in_changes_between_members_as_percent_of_their_mean_size": 0.0}, "ωB97M-V against r²SCAN+rVV10": {"on_each_member's_sign": {"agree": 2, "disagree": 0}, "on_each_pair's_order": {"agree": 1, "disagree": 0}, "mean_difference": 0.07, "mean_absolute_difference_as_percent_of_the_mean_size": 7.7, "mean_absolute_difference_in_changes_between_members_as_percent_of_their_mean_size": 31.6}, "CCSD(T) on a cluster against r²SCAN+rVV10": {"on_each_member's_sign": {"agree": 2, "disagree": 0}, "on_each_pair's_order": {"agree": 1, "disagree": 0}, "mean_difference": 0.145, "mean_absolute_difference_as_percent_of_the_mean_size": 16.0, "mean_absolute_difference_in_changes_between_members_as_percent_of_their_mean_size": 36.8}, "RPBE against r²SCAN+rVV10": {"on_each_member's_sign": {"agree": 2, "disagree": 0}, "on_each_pair's_order": {"agree": 1, "disagree": 0}, "mean_difference": 0.505, "mean_absolute_difference_as_percent_of_the_mean_size": 55.8, "mean_absolute_difference_in_changes_between_members_as_percent_of_their_mean_size": 15.8}}}, {"quantity": "the adsorption energy, in eV", "methods_and_checks": ["Plane-wave PAW DFT on slabs in the DFT code, with no zero-point terms. A learned potential proposed the structures, r²SCAN+rVV10 converged them, and any other method is a single point on those. This sort of step hasn't been checked against measurements. Where 17 of our saddles' energies from the gas were set against experiments, mostly for small molecules on silicon and metals, r²SCAN+rVV10 was off by 0.38 eV on average (70% of their mean size), and too low in 16. On the same structures the error was 0.30 eV (55%) in rev-vdW-DF2, 0.28 eV (51%) in RPBE. RPBE has no dispersion term, so can put a state that dispersion binds, as it does a large adsorbed molecule, far too high. The methods' agreement is therefore also counted without it. A value “on a cluster” is a hybrid's on the slab, corrected to the named method on a cluster that is cut from it, and so isn't independent of that hybrid's."], "members": [{"member": "H₂O", "r²SCAN+rVV10": -0.69, "CCSD(T) on a cluster": -0.62, "HSE06-D3(BJ)": -0.68, "rev-vdW-DF2": -0.63, "RPBE": -0.34, "ωB97M-V": -0.62}, {"member": "NH₃", "note": "Its own record lists a doubt.", "r²SCAN+rVV10": -0.72, "CCSD(T) on a cluster": -0.65, "HSE06-D3(BJ)": -0.7, "rev-vdW-DF2": -0.69, "RPBE": -0.33, "ωB97M-V": -0.65}], "agreement": {"margin": 0.03, "all methods but CCSD(T) on a cluster and RPBE": {"on_each_member's_sign": {"agree": 2, "disagree": 0}, "on_each_pair's_order": {"agree": 0, "disagree": 0, "too_close_to_tell": 1}}, "all methods": {"on_each_member's_sign": {"agree": 2, "disagree": 0}, "on_each_pair's_order": {"agree": 0, "disagree": 0, "too_close_to_tell": 1}}, "HSE06-D3(BJ) against r²SCAN+rVV10": {"on_each_member's_sign": {"agree": 2, "disagree": 0}, "on_each_pair's_order": {"agree": 0, "disagree": 0, "too_close_to_tell": 1}, "mean_difference": 0.015, "mean_absolute_difference_as_percent_of_the_mean_size": 2.1, "mean_absolute_difference_in_changes_between_members_as_percent_of_their_mean_size": 33.3}, "rev-vdW-DF2 against r²SCAN+rVV10": {"on_each_member's_sign": {"agree": 2, "disagree": 0}, "on_each_pair's_order": {"agree": 0, "disagree": 0, "too_close_to_tell": 1}, "mean_difference": 0.045, "mean_absolute_difference_as_percent_of_the_mean_size": 6.4, "mean_absolute_difference_in_changes_between_members_as_percent_of_their_mean_size": 100.0}, "ωB97M-V against r²SCAN+rVV10": {"on_each_member's_sign": {"agree": 2, "disagree": 0}, "on_each_pair's_order": {"agree": 0, "disagree": 0, "too_close_to_tell": 1}, "mean_difference": 0.07, "mean_absolute_difference_as_percent_of_the_mean_size": 9.9, "mean_absolute_difference_in_changes_between_members_as_percent_of_their_mean_size": 0.0}, "CCSD(T) on a cluster against r²SCAN+rVV10": {"on_each_member's_sign": {"agree": 2, "disagree": 0}, "on_each_pair's_order": {"agree": 0, "disagree": 0, "too_close_to_tell": 1}, "mean_difference": 0.07, "mean_absolute_difference_as_percent_of_the_mean_size": 9.9, "mean_absolute_difference_in_changes_between_members_as_percent_of_their_mean_size": 0.0}, "RPBE against r²SCAN+rVV10": {"on_each_member's_sign": {"agree": 2, "disagree": 0}, "on_each_pair's_order": {"agree": 0, "disagree": 0, "too_close_to_tell": 1}, "mean_difference": 0.37, "mean_absolute_difference_as_percent_of_the_mean_size": 52.5, "mean_absolute_difference_in_changes_between_members_as_percent_of_their_mean_size": 133.3}}}, {"quantity": "the reaction energy, in eV", "methods_and_checks": ["Plane-wave PAW DFT on slabs in the DFT code, with no zero-point terms. A learned potential proposed the structures, r²SCAN+rVV10 converged them, and any other method is a single point on those. This sort of step hasn't been checked against measurements. Where 17 of our saddles' energies from the gas were set against experiments, mostly for small molecules on silicon and metals, r²SCAN+rVV10 was off by 0.38 eV on average (70% of their mean size), and too low in 16. On the same structures the error was 0.30 eV (55%) in rev-vdW-DF2, 0.28 eV (51%) in RPBE. RPBE has no dispersion term, so can put a state that dispersion binds, as it does a large adsorbed molecule, far too high. The methods' agreement is therefore also counted without it. A value “on a cluster” is a hybrid's on the slab, corrected to the named method on a cluster that is cut from it, and so isn't independent of that hybrid's."], "members": [{"member": "H₂O", "r²SCAN+rVV10": 0.48, "CCSD(T) on a cluster": 0.55, "HSE06-D3(BJ)": 0.62, "rev-vdW-DF2": 0.46, "RPBE": 0.04, "ωB97M-V": 0.53}, {"member": "NH₃", "note": "Its own record lists a doubt.", "r²SCAN+rVV10": 1.01, "HSE06-D3(BJ)": 1.09, "rev-vdW-DF2": 0.96, "RPBE": 0.54, "ωB97M-V": 1.03}], "agreement": {"margin": 0.03, "all methods but CCSD(T) on a cluster and RPBE": {"on_each_member's_sign": {"agree": 2, "disagree": 0}, "on_each_pair's_order": {"agree": 1, "disagree": 0}}, "all methods": {"on_each_member's_sign": {"agree": 2, "disagree": 0}, "on_each_pair's_order": {"agree": 1, "disagree": 0}}, "HSE06-D3(BJ) against r²SCAN+rVV10": {"on_each_member's_sign": {"agree": 2, "disagree": 0}, "on_each_pair's_order": {"agree": 1, "disagree": 0}, "mean_difference": 0.11, "mean_absolute_difference_as_percent_of_the_mean_size": 14.8, "mean_absolute_difference_in_changes_between_members_as_percent_of_their_mean_size": 11.3}, "rev-vdW-DF2 against r²SCAN+rVV10": {"on_each_member's_sign": {"agree": 2, "disagree": 0}, "on_each_pair's_order": {"agree": 1, "disagree": 0}, "mean_difference": -0.035, "mean_absolute_difference_as_percent_of_the_mean_size": 4.7, "mean_absolute_difference_in_changes_between_members_as_percent_of_their_mean_size": 5.7}, "ωB97M-V against r²SCAN+rVV10": {"on_each_member's_sign": {"agree": 2, "disagree": 0}, "on_each_pair's_order": {"agree": 1, "disagree": 0}, "mean_difference": 0.035, "mean_absolute_difference_as_percent_of_the_mean_size": 4.7, "mean_absolute_difference_in_changes_between_members_as_percent_of_their_mean_size": 5.7}, "RPBE against r²SCAN+rVV10": {"on_each_member's_sign": {"agree": 2, "disagree": 0}, "on_each_pair's_order": {"agree": 1, "disagree": 0}, "mean_difference": -0.455, "mean_absolute_difference_as_percent_of_the_mean_size": 61.1, "mean_absolute_difference_in_changes_between_members_as_percent_of_their_mean_size": 5.7}}}]}